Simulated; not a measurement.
{"formula": "YFeTeO6", "space_group": "P-31c", "property": "band gap and magnetic moments under pressure", "method": {"name": "r²SCAN+U (U = 2.5 eV on Fe), from cells of slightly less and more volume with the shape and atoms relaxed, at 0 K", "program": "dft", "known_error": "In our tests of r²SCAN on nine mostly stiff crystals without moments, the gap's dE/d ln V was on average 1.0 eV from the measured one and its dE/dP 7 meV per GPa, though a soft crystal's error per GPa can be many times that, and those tests say nothing of a magnet's slopes."}, "notes": ["The slopes leave out spin–orbit coupling, which can change them.", "The remaining notes are on the crystal's structure and ground state.", "In our tests on oxides, the gap in r²SCAN with a U missed measured ones by 0.5 eV on average, and was about as often too wide as too narrow.", "r²SCAN+U can choose the wrong magnetic order, or give one to a crystal that really has none."], "caution": "Some of these results are doubtful; see the notes after them.", "values": {"gap_slope_with_pressure_meV_per_GPa": 3.1, "gap_slope_with_log_volume_eV": -0.47, "least_direct_gap_slope_with_log_volume_eV": -0.47, "log_moment_slope_with_log_volume": 0.02, "hydrostatic_bulk_modulus_GPa": 152}, "structure": {"cell": {"a": 5.164, "c": 9.707}, "sites": [["Y", "2b", 0, 0, 0], ["Fe", "2c", "1/3", "2/3", 0.25], ["Te", "2d", "2/3", "1/3", 0.25], ["O", "12i", 0.0146, 0.3679, 0.6393]], "relaxed_in": "r²SCAN+U (U = 2.5 eV on Fe)", "starting_structure": "a guess, made by putting other elements into another crystal's structure, and relaxing or resizing it with learned potentials"}, "ground_state": {"method": "r²SCAN+U", "program": "dft", "energy_above_hull_meV_per_atom": 0, "band_gap_eV": 2.81, "band_gap_with_spin_orbit_eV": 2.8, "magnetic_order": "antiferromagnetic"}, "notes_on_the_results": {"notes": ["With 2% less and more volume (steps of 0.02 in ln V), and the shape and atoms relaxed, in the same magnetic order, the pressure changes by +3.16 and −2.90 GPa, which is a bulk modulus of 152 GPa. Each 1% of volume changes a by 0.23% and c by 0.54%.", "The r²SCAN+U gap changes by +8 meV when squeezed and by −11 meV when stretched, so dE/d ln V is −0.47 eV and dE/dP is 3.1 meV per GPa.", "The least direct gap changes by +8 meV when squeezed and by −11 meV when stretched, so its dE/d ln V is −0.47 eV and its dE/dP is 3.1 meV per GPa.", "The integral of the spin density's size, which is 0.55 μB per atom, changes by −0.04% when squeezed and by +0.04% when stretched, so d ln m/d ln V is 0.02.", "A slope of under 1 eV in the volume is within the method's error, so even its sign is unsure."]}, "run_times": {"this_property": ["r²SCAN+U relaxation in a fixed cell, 7 runs (36 atoms, 90 k-points, spin-polarised): from 58 s (2 steps) to 1.8 min (5 steps) on 16 vCPUs (AMD EPYC), summing to 9.7 min.", "r²SCAN+U single point with band energies, 3 runs (36 atoms, 90 k-points, bands at 65 k-points, spin-polarised): 65 to 78 s each on 16 vCPUs (AMD EPYC), summing to 3.6 min.", "Together these used 3.5 vCPU-hours."]}}